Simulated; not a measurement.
{"material": "amorphous Si₉₂N₈ at 2.439 g/cm³", "nominal_atomic_percent": {"N": 8.0, "Si": 92.0}, "how_its_cells_were_made": "Learned potentials (NEPs) cooled 6 melts of about 100 atoms (starting temperature 2400 to 3200 K) at 5.6 to 310 K/ps, at the stated density. Of several coolings of each, the amorphous one of lowest energy was annealed by the learned potential PET-MAD. The amorphous ones were 5 from NEP89 and 1 from the NEP fitted to PBEsol. VASP, in r²SCAN+rVV10 without spin, then relaxed each glass's atoms at 0 K. Springs hindered gas molecules from forming while it was hot. The density is an input. So fast a quench leaves far more dangling bonds than a real film has, and the composition may really crystallise or unmix.", "cell": "Number 3 of 6. One cell's values scatter about the glass's.", "atoms_in_the_cell": {"N": 8, "Si": 92}, "structure": {"method": "A learned potential's quench, last relaxed in r²SCAN+rVV10 by our DFT code.", "cubic_cell_side_angstrom": 12.244, "positions_angstrom": {"N": [[10.28, 4.41, 11.73], [11.39, 0.85, 6.37], [2.0, 0.03, 7.0], [3.73, 2.37, 8.32], [10.85, 12.0, 3.72], [0.64, 10.96, 5.32], [11.9, 10.85, 7.94], [11.37, 9.07, 3.93]], "Si": [[5.68, 4.4, 5.98], [7.56, 2.88, 5.75], [3.98, 3.95, 4.42], [10.21, 5.76, 0.67], [10.78, 4.85, 4.89], [1.32, 11.01, 2.11], [7.9, 11.46, 7.09], [11.3, 11.83, 9.3], [3.0, 7.06, 10.37], [1.42, 6.37, 11.94], [7.21, 1.76, 9.62], [4.74, 9.39, 3.2], [1.08, 0.03, 10.34], [4.8, 0.47, 5.69], [0.34, 11.82, 0.21], [4.02, 1.39, 1.3], [6.48, 1.33, 4.45], [8.24, 1.48, 7.52], [8.98, 10.29, 8.77], [3.37, 5.92, 3.36], [3.18, 5.76, 8.42], [4.73, 10.99, 8.92], [4.85, 8.23, 11.22], [7.89, 8.84, 1.63], [2.85, 8.81, 6.54], [6.15, 5.81, 1.01], [3.05, 1.45, 6.92], [11.96, 6.38, 10.24], [1.93, 7.24, 4.92], [0.16, 7.71, 3.39], [3.76, 3.25, 12.11], [5.53, 8.83, 9.13], [10.26, 2.78, 0.07], [2.63, 10.64, 9.88], [6.09, 6.73, 6.17], [10.26, 8.89, 5.3], [8.13, 6.68, 7.26], [9.53, 2.94, 4.5], [7.82, 7.07, 3.42], [5.65, 10.91, 6.82], [8.19, 1.15, 1.15], [8.42, 5.3, 9.17], [5.21, 2.53, 2.94], [10.53, 4.62, 9.99], [12.05, 10.69, 3.84], [6.52, 3.98, 9.61], [1.28, 6.21, 6.98], [8.2, 10.09, 5.2], [10.51, 7.65, 11.48], [6.91, 3.11, 1.48], [0.99, 8.11, 1.23], [6.05, 9.03, 5.33], [3.44, 2.08, 10.05], [8.91, 1.26, 11.13], [2.41, 0.64, 2.77], [11.55, 5.53, 2.74], [2.05, 3.06, 5.56], [3.76, 11.49, 4.06], [8.43, 7.24, 10.52], [2.0, 8.69, 8.85], [9.55, 11.95, 2.53], [4.62, 3.91, 8.1], [3.72, 10.14, 11.92], [9.65, 10.23, 0.92], [6.89, 7.64, 12.14], [0.7, 3.68, 2.07], [11.66, 9.51, 0.13], [1.1, 2.36, 10.3], [7.55, 11.68, 3.61], [5.35, 0.49, 10.33], [6.34, 10.57, 1.98], [0.02, 7.65, 8.35], [0.3, 11.88, 6.73], [2.86, 9.38, 1.66], [2.36, 10.97, 5.76], [0.23, 4.24, 6.57], [9.36, 6.74, 5.28], [0.19, 2.07, 0.3], [8.27, 5.37, 1.86], [9.56, 11.24, 10.85], [11.15, 1.21, 4.68], [4.46, 7.51, 7.55], [11.78, 3.16, 8.65], [5.4, 7.03, 2.88], [0.94, 2.12, 3.8], [9.22, 3.2, 2.2], [7.74, 8.45, 8.7], [10.9, 9.46, 7.59], [5.22, 11.85, 0.28], [2.5, 4.85, 1.19], [5.9, 4.02, 11.85], [10.56, 1.37, 7.86]]}}, "density": {"method": "It's an input.", "g_per_cm3": 2.44}, "pressure": {"method": "The static pressure at that density, in r²SCAN+rVV10 by our DFT code.", "known_error": "It was within 1.5 GPa of VASP's in 19 films. It depends on the quench, and isn't a prediction of a deposited film's stress.", "gpa": 1.4}, "thermal_conductivity": {"method": "Calculated by the harmonic theory of Allen and Feldman, in r²SCAN+rVV10 without spin, by our plane-wave PAW DFT code. That relaxed the cell's atoms again at its volume, to 0.003 eV/Å, and found its force constants by perturbation theory, at 500 eV and the k-point (¼, ¼, ¼). They were interpolated to 4×4×4 wavevectors. The long-ranged forces of the Born charges are left out in this cell, where the filled and empty levels at that k-point, which may be a defect's, lie within 0.5 eV, and the levels there are smeared by 0.05 eV. A mode's diffusivity sums its couplings to the others by the heat flux, and we gave that sum's delta function a Gaussian's standard deviation of 1.1 meV, which is four spacings of the lower half of the modes. The modes have Bose–Einstein statistics, and the structure is frozen at every temperature. Anharmonicity, the long free paths of sound waves, any electrons' heat and a film's interfaces are left out.", "known_error": "It failed its check, and can read far too low. For 17 films of silicon nitride, silicon and carbon at room temperature, it gave a median 0.7 of the measured value, and 0.4 to 1.0 for eight in ten. It told them apart no better than one constant does. Hydrogenated silicon came out at a third of the measured value, and a bulk diamond-like carbon at under a tenth. Three carbon films read 0.8 to 1.5 at room temperature, and 0.4 to 0.9 at 100 K.", "cautions": ["Some of these results are doubtful; see the notes after them."], "at_300_k_w_per_m_k": 0.787, "along_x_y_and_z_at_300_k_w_per_m_k": [0.764, 0.769, 0.828], "by_temperature_w_per_m_k": {"100 K": 0.461, "150 K": 0.615, "200 K": 0.703, "250 K": 0.755, "300 K": 0.787, "400 K": 0.823, "500 K": 0.841, "600 K": 0.851}, "notes_on_the_results": {"cautions": ["In this cell, halving or doubling the Gaussian changes the value at 100 K by 15%."]}}, "run_times": ["r²SCAN+rVV10 relaxation, perturbation theory and Allen–Feldman sums in our DFT code (100 atoms): 614 s on 16 vCPUs (AMD EPYC)."]}